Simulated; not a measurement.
{"series": "Loss of X from SnX4 as a radical, in the gas", "what_changes": "the ligand X", "about": "These values are gathered from the members' own records, and the series may have further members that aren't given here. A pair of members is compared in the methods that have both. The methods disagree on it if two put it in opposite orders, each by more than any stated margin, and it's otherwise too close to tell if one is within that margin. Signs are counted likewise. A percentage is null where the mean size is within the margin. Agreement between methods doesn't show that they're right.", "quantities": [{"quantity": "the reaction's enthalpy at 298 K, in kJ/mol", "methods_and_checks": ["Single points, in Gaussian bases, on PBE0-D3(BJ) structures, with shared vibrational and spin–orbit terms. CCSD(T) is in a triple-zeta basis, with MP2's correction to quadruple zeta. A member may never have been made. The check that follows covers only the members that are marked as within it. On 36 measured main-group bond enthalpies (nearly all to H, halogens or alkyls, and none of them to Ga or In), ωB97M-V is off by a mean of 10 kJ/mol (3.1%), and passes the marks that were set beforehand."], "members": [{"member": "SnMe4 (X = Me)", "note": "It's within the check.", "ωB97M-V": 294.4, "PBE0-D3(BJ)": 284.9, "r²SCAN-D4": 266.1, "ωB97M(2)": 298.9, "CCSD(T)": 294.6}, {"member": "SnEt4 (X = Et)", "note": "It's within the check.", "ωB97M-V": 271.3, "PBE0-D3(BJ)": 259.3, "r²SCAN-D4": 238.4, "ωB97M(2)": 277.1, "CCSD(T)": 274.8}, {"member": "Sn(nPr)4 (X = nPr, propyl)", "note": "It's within the check.", "ωB97M-V": 283.1, "PBE0-D3(BJ)": 268.5, "r²SCAN-D4": 246.9, "ωB97M(2)": 286.0, "CCSD(T)": 284.5}, {"member": "Sn(iPr)4 (X = iPr, isopropyl)", "note": "It's within the check.", "ωB97M-V": 256.6, "PBE0-D3(BJ)": 241.5, "r²SCAN-D4": 219.0, "ωB97M(2)": 262.6, "CCSD(T)": 262.0}, {"member": "Sn(iBu)4 (X = iBu, isobutyl)", "note": "It's within the check.", "ωB97M-V": 285.5, "PBE0-D3(BJ)": 270.2, "r²SCAN-D4": 250.0, "ωB97M(2)": 289.7}, {"member": "Sn(tBu)4 (X = tBu, tert-butyl)", "note": "It's within the check.", "ωB97M-V": 245.3, "PBE0-D3(BJ)": 223.5, "r²SCAN-D4": 201.1, "ωB97M(2)": 250.1}, {"member": "Sn(CF3)4 (X = CF3, trifluoromethyl)", "note": "It's within the check.", "ωB97M-V": 258.5, "PBE0-D3(BJ)": 238.9, "r²SCAN-D4": 226.9, "ωB97M(2)": 259.4, "CCSD(T)": 257.5}, {"member": "Sn(vinyl)4 (X = vinyl, vinyl)", "ωB97M-V": 319.6, "PBE0-D3(BJ)": 306.3, "r²SCAN-D4": 285.1, "ωB97M(2)": 325.4, "CCSD(T)": 321.4}, {"member": "SnPh4 (X = Ph)", "ωB97M-V": 335.8, "PBE0-D3(BJ)": 321.6, "r²SCAN-D4": 297.6, "ωB97M(2)": 342.3}, {"member": "Sn(SiH3)4 (X = SiH3, silyl)", "note": "It's within the check.", "ωB97M-V": 267.9, "PBE0-D3(BJ)": 261.4, "r²SCAN-D4": 246.6, "ωB97M(2)": 271.2, "CCSD(T)": 265.9}, {"member": "Sn(SiMe3)4 (X = SiMe3, trimethylsilyl)", "note": "It's within the check.", "ωB97M-V": 287.8, "PBE0-D3(BJ)": 276.2, "r²SCAN-D4": 257.7, "ωB97M(2)": 288.8}, {"member": "SnF4 (X = F)", "note": "It's within the check.", "ωB97M-V": 442.3, "PBE0-D3(BJ)": 429.2, "r²SCAN-D4": 437.6, "ωB97M(2)": 446.4, "CCSD(T)": 450.0}, {"member": "SnCl4 (X = Cl)", "note": "It's within the check.", "ωB97M-V": 348.8, "PBE0-D3(BJ)": 341.0, "r²SCAN-D4": 339.5, "ωB97M(2)": 352.1, "CCSD(T)": 346.0}, {"member": "SnBr4 (X = Br)", "note": "It's within the check.", "ωB97M-V": 279.6, "PBE0-D3(BJ)": 282.1, "r²SCAN-D4": 279.7, "ωB97M(2)": 294.0, "CCSD(T)": 289.8}, {"member": "SnI4 (X = I)", "note": "It's within the check.", "ωB97M-V": 210.1, "PBE0-D3(BJ)": 215.6, "r²SCAN-D4": 205.4, "ωB97M(2)": 227.6, "CCSD(T)": 221.4}, {"member": "Sn(NCO)4 (X = NCO, isocyanato)", "ωB97M-V": 347.1, "PBE0-D3(BJ)": 338.0, "r²SCAN-D4": 321.3, "ωB97M(2)": 358.3, "CCSD(T)": 354.4}, {"member": "Sn(NH2)4 (X = NH2, amido)", "ωB97M-V": 307.3, "PBE0-D3(BJ)": 290.6, "r²SCAN-D4": 273.3, "ωB97M(2)": 314.6, "CCSD(T)": 310.2}, {"member": "Sn(NHMe)4 (X = NHMe, methylamido)", "ωB97M-V": 268.4, "PBE0-D3(BJ)": 245.6, "r²SCAN-D4": 221.8, "ωB97M(2)": 275.9, "CCSD(T)": 273.9}, {"member": "Sn(NHtBu)4 (X = NHtBu, tert-butylamido)", "ωB97M-V": 278.9, "PBE0-D3(BJ)": 254.4, "r²SCAN-D4": 228.9, "ωB97M(2)": 280.9}, {"member": "Sn(NMe2)4 (X = NMe2, dimethylamido)", "ωB97M-V": 238.3, "PBE0-D3(BJ)": 210.8, "r²SCAN-D4": 179.6, "ωB97M(2)": 243.9, "CCSD(T)": 243.3}, {"member": "Sn(NEtMe)4 (X = NEtMe, ethylmethylamido)", "ωB97M-V": 245.4, "PBE0-D3(BJ)": 216.0, "r²SCAN-D4": 186.3, "ωB97M(2)": 248.0}, {"member": "Sn(NEt2)4 (X = NEt2, diethylamido)", "ωB97M-V": 248.2, "PBE0-D3(BJ)": 217.6, "r²SCAN-D4": 189.9, "ωB97M(2)": 249.3}, {"member": "Sn(NiPr2)4 (X = NiPr2, diisopropylamido)", "ωB97M-V": 209.1, "PBE0-D3(BJ)": 181.0, "r²SCAN-D4": 150.4, "ωB97M(2)": 206.0}, {"member": "Sn(OH)4 (X = OH, hydroxo)", "ωB97M-V": 368.4, "PBE0-D3(BJ)": 354.4, "r²SCAN-D4": 350.7, "ωB97M(2)": 377.0, "CCSD(T)": 377.7}, {"member": "Sn(OMe)4 (X = OMe, methoxo)", "ωB97M-V": 297.2, "PBE0-D3(BJ)": 276.5, "r²SCAN-D4": 265.0, "ωB97M(2)": 309.4, "CCSD(T)": 315.8}, {"member": "Sn(OEt)4 (X = OEt, ethoxo)", "ωB97M-V": 312.7, "PBE0-D3(BJ)": 290.6, "r²SCAN-D4": 281.8, "ωB97M(2)": 323.0, "CCSD(T)": 329.7}, {"member": "Sn(OiPr)4 (X = OiPr, isopropoxo)", "ωB97M-V": 325.0, "PBE0-D3(BJ)": 302.6, "r²SCAN-D4": 292.3, "ωB97M(2)": 332.3}, {"member": "Sn(OtBu)4 (X = OtBu, tert-butoxo)", "ωB97M-V": 331.6, "PBE0-D3(BJ)": 308.0, "r²SCAN-D4": 297.6, "ωB97M(2)": 338.0}, {"member": "Sn(OSiMe3)4 (X = OSiMe3, trimethylsiloxo)", "ωB97M-V": 399.5, "PBE0-D3(BJ)": 384.5, "r²SCAN-D4": 372.2, "ωB97M(2)": 407.5}, {"member": "Sn(SH)4 (X = SH, sulfanyl)", "ωB97M-V": 283.6, "PBE0-D3(BJ)": 277.3, "r²SCAN-D4": 267.4, "ωB97M(2)": 289.0, "CCSD(T)": 281.5}, {"member": "Sn(SMe)4 (X = SMe, methanethiolato)", "ωB97M-V": 273.7, "PBE0-D3(BJ)": 264.7, "r²SCAN-D4": 252.9, "ωB97M(2)": 280.3, "CCSD(T)": 274.6}], "agreement": {"margin": 4.0, "all methods": {"on_each_member's_sign": {"agree": 31, "disagree": 0}, "on_each_pair's_order": {"agree": 413, "disagree": 22, "too_close_to_tell": 30}}, "PBE0-D3(BJ) against ωB97M-V": {"on_each_member's_sign": {"agree": 31, "disagree": 0}, "on_each_pair's_order": {"agree": 429, "disagree": 7, "too_close_to_tell": 29}, "mean_difference": -15.7, "mean_absolute_difference_as_percent_of_the_mean_size": 5.5, "mean_absolute_difference_in_changes_between_members_as_percent_of_their_mean_size": 17.3}, "r²SCAN-D4 against ωB97M-V": {"on_each_member's_sign": {"agree": 31, "disagree": 0}, "on_each_pair's_order": {"agree": 422, "disagree": 15, "too_close_to_tell": 28}, "mean_difference": -32.0, "mean_absolute_difference_as_percent_of_the_mean_size": 10.9, "mean_absolute_difference_in_changes_between_members_as_percent_of_their_mean_size": 31.3}, "ωB97M(2) against ωB97M-V": {"on_each_member's_sign": {"agree": 31, "disagree": 0}, "on_each_pair's_order": {"agree": 440, "disagree": 2, "too_close_to_tell": 23}, "mean_difference": 5.94, "mean_absolute_difference_as_percent_of_the_mean_size": 2.1, "mean_absolute_difference_in_changes_between_members_as_percent_of_their_mean_size": 8.1}, "CCSD(T) against ωB97M-V": {"on_each_member's_sign": {"agree": 20, "disagree": 0}, "on_each_pair's_order": {"agree": 176, "disagree": 2, "too_close_to_tell": 12}, "mean_difference": 5.0, "mean_absolute_difference_as_percent_of_the_mean_size": 2.0, "mean_absolute_difference_in_changes_between_members_as_percent_of_their_mean_size": 12.4}}}, {"quantity": "the length of the bond that breaks, in Å", "methods_and_checks": ["Relaxed in PBE0-D3(BJ), in the DFT code. On 33 measured gas-phase bond lengths, PBE0-D3(BJ) is off by a mean of 0.009 Å (0.5%), and passes the marks that were set beforehand."], "members": [{"member": "SnMe4 (X = Me)", "PBE0-D3(BJ)": 2.149}, {"member": "SnEt4 (X = Et)", "PBE0-D3(BJ)": 2.162}, {"member": "Sn(nPr)4 (X = nPr, propyl)", "PBE0-D3(BJ)": 2.169}, {"member": "Sn(iPr)4 (X = iPr, isopropyl)", "PBE0-D3(BJ)": 2.182}, {"member": "Sn(iBu)4 (X = iBu, isobutyl)", "PBE0-D3(BJ)": 2.166}, {"member": "Sn(tBu)4 (X = tBu, tert-butyl)", "PBE0-D3(BJ)": 2.216}, {"member": "Sn(CF3)4 (X = CF3, trifluoromethyl)", "PBE0-D3(BJ)": 2.209}, {"member": "Sn(vinyl)4 (X = vinyl, vinyl)", "PBE0-D3(BJ)": 2.133}, {"member": "SnPh4 (X = Ph)", "PBE0-D3(BJ)": 2.135}, {"member": "Sn(SiH3)4 (X = SiH3, silyl)", "PBE0-D3(BJ)": 2.565}, {"member": "Sn(SiMe3)4 (X = SiMe3, trimethylsilyl)", "PBE0-D3(BJ)": 2.567}, {"member": "SnF4 (X = F)", "PBE0-D3(BJ)": 1.879}, {"member": "SnCl4 (X = Cl)", "PBE0-D3(BJ)": 2.29}, {"member": "SnBr4 (X = Br)", "PBE0-D3(BJ)": 2.445}, {"member": "SnI4 (X = I)", "PBE0-D3(BJ)": 2.667}, {"member": "Sn(NCO)4 (X = NCO, isocyanato)", "PBE0-D3(BJ)": 1.988}, {"member": "Sn(NH2)4 (X = NH2, amido)", "PBE0-D3(BJ)": 2.022}, {"member": "Sn(NHMe)4 (X = NHMe, methylamido)", "PBE0-D3(BJ)": 2.019}, {"member": "Sn(NHtBu)4 (X = NHtBu, tert-butylamido)", "PBE0-D3(BJ)": 2.032}, {"member": "Sn(NMe2)4 (X = NMe2, dimethylamido)", "PBE0-D3(BJ)": 2.023}, {"member": "Sn(NEtMe)4 (X = NEtMe, ethylmethylamido)", "PBE0-D3(BJ)": 2.042}, {"member": "Sn(NEt2)4 (X = NEt2, diethylamido)", "PBE0-D3(BJ)": 2.047}, {"member": "Sn(NiPr2)4 (X = NiPr2, diisopropylamido)", "PBE0-D3(BJ)": 2.05}, {"member": "Sn(OH)4 (X = OH, hydroxo)", "PBE0-D3(BJ)": 1.945}, {"member": "Sn(OMe)4 (X = OMe, methoxo)", "PBE0-D3(BJ)": 1.945}, {"member": "Sn(OEt)4 (X = OEt, ethoxo)", "PBE0-D3(BJ)": 1.949}, {"member": "Sn(OiPr)4 (X = OiPr, isopropoxo)", "PBE0-D3(BJ)": 1.952}, {"member": "Sn(OtBu)4 (X = OtBu, tert-butoxo)", "PBE0-D3(BJ)": 1.95}, {"member": "Sn(OSiMe3)4 (X = OSiMe3, trimethylsiloxo)", "PBE0-D3(BJ)": 1.932}, {"member": "Sn(SH)4 (X = SH, sulfanyl)", "PBE0-D3(BJ)": 2.394}, {"member": "Sn(SMe)4 (X = SMe, methanethiolato)", "PBE0-D3(BJ)": 2.393}]}]}